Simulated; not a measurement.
{"material": "amorphous Zr₅₀B₃₁Al₁₉", "nominal_atomic_percent": {"Al": 19.0, "B": 31.0, "Zr": 50.0}, "how_its_cells_were_made": "The learned potential PET-MAD-S 1.6 cooled 6 melts of about 100 atoms (starting temperature 3600 to 3900 K) at 99 to 110 K/ps, with its pressure corrected to DFT's, to 45% of their starting temperature, and then to 300 K in a few ps. VASP, in r²SCAN at one k-point, without spin, then relaxed each glass's atoms and volume at 0 K. So fast a quench leaves more disorder than a real glass has, and the composition may really crystallise or unmix.", "cell": "Number 6 of 6. One cell's values scatter about the glass's.", "atoms_in_the_cell": {"Al": 19, "B": 31, "Zr": 50}, "structure": {"method": "A learned potential's quench, relaxed in r²SCAN by VASP.", "cubic_cell_side_angstrom": 11.809, "positions_angstrom": {"Al": [[2.4, 11.74, 5.45], [9.32, 10.42, 5.58], [2.35, 4.61, 3.16], [4.54, 4.12, 7.7], [6.45, 4.58, 9.32], [1.64, 1.63, 3.69], [10.23, 0.81, 0.28], [11.2, 2.75, 4.35], [1.46, 3.24, 10.95], [10.86, 11.1, 7.91], [6.63, 11.41, 5.6], [1.94, 10.54, 3.18], [3.47, 3.55, 0.9], [7.83, 0.11, 3.11], [6.23, 3.77, 0.2], [6.45, 7.9, 0.6], [7.01, 2.22, 4.52], [2.1, 10.6, 7.95], [4.21, 10.77, 1.47]], "B": [[8.9, 6.44, 8.84], [10.3, 4.54, 0.98], [0.78, 7.94, 11.65], [10.04, 6.63, 4.98], [5.44, 7.37, 4.95], [2.95, 2.47, 7.86], [8.58, 6.36, 5.83], [9.42, 7.59, 10.01], [3.69, 9.11, 2.96], [9.17, 1.85, 3.89], [11.56, 7.44, 5.22], [9.15, 5.28, 1.93], [8.67, 1.82, 8.4], [8.06, 0.33, 0.77], [4.85, 8.53, 10.62], [1.65, 2.39, 9.02], [11.18, 4.46, 11.32], [11.49, 4.22, 7.66], [5.48, 0.75, 10.87], [0.63, 7.74, 1.54], [10.75, 3.33, 6.43], [3.47, 2.49, 2.82], [8.42, 8.34, 11.31], [2.56, 0.99, 8.76], [7.86, 6.67, 7.37], [9.63, 0.64, 9.09], [8.33, 9.62, 3.74], [6.28, 5.77, 1.21], [7.54, 4.89, 1.9], [9.99, 3.22, 11.66], [5.76, 0.36, 9.29]], "Zr": [[11.26, 5.99, 9.41], [3.52, 2.93, 5.36], [7.79, 11.18, 8.16], [8.94, 4.29, 4.45], [4.67, 5.97, 11.19], [3.44, 5.87, 5.58], [10.84, 0.15, 3.27], [3.89, 9.27, 5.37], [6.06, 9.61, 3.08], [0.32, 9.93, 5.7], [11.21, 5.78, 3.0], [6.62, 2.24, 7.43], [4.33, 0.52, 7.3], [7.72, 1.76, 10.54], [4.94, 7.08, 7.54], [5.08, 9.71, 8.4], [4.6, 6.82, 2.76], [9.48, 1.38, 6.23], [0.86, 1.82, 6.81], [1.49, 7.67, 7.04], [10.01, 7.91, 7.2], [10.82, 2.77, 9.45], [7.97, 6.99, 3.25], [7.18, 8.54, 5.97], [3.51, 11.12, 10.47], [7.06, 7.78, 9.43], [3.05, 8.5, 0.7], [0.14, 8.99, 9.58], [0.65, 0.44, 10.11], [1.96, 4.68, 8.34], [10.65, 8.79, 3.44], [4.16, 2.46, 10.04], [4.55, 0.53, 3.84], [0.37, 5.11, 5.63], [6.44, 5.25, 5.74], [9.53, 10.3, 10.37], [8.83, 9.88, 1.42], [8.57, 2.66, 1.73], [8.96, 4.41, 7.69], [1.74, 7.7, 3.67], [0.18, 10.14, 0.78], [10.35, 7.28, 0.46], [0.14, 2.88, 1.47], [6.51, 10.46, 11.19], [2.29, 0.85, 1.05], [5.65, 1.26, 1.27], [2.7, 7.62, 9.7], [1.5, 5.77, 0.41], [8.48, 5.29, 11.2], [5.5, 4.01, 2.97]]}}, "density": {"method": "The volume that VASP's r²SCAN gave after the learned potential's quench.", "known_error": "Against 31 measured amorphous metals it was 3% high on average, and its root-mean-square error in a change was 9%.", "g_per_cm3": 5.45}, "resistivity": {"method": "Calculated by the Kubo–Greenwood formula, in r²SCAN without spin, by our plane-wave PAW DFT code, at 500 eV on a shifted 3×3×3 mesh. The formula's delta function is broadened to a half-width of 0.1 eV at 1/e of its height. The conductivity is averaged over the axes. The structure is VASP's relaxed one, with no thermal motion, so the temperature enters only by the Fermi function. Spin–orbit coupling, localisation beyond the cell, and a real sample's impurities, voids and surfaces are left out.", "known_error": "It narrowly missed our bar on 93 measured amorphous metals with under 40% of Mn, Fe and Co. It was about 10% low on average, and the root-mean-square error of the logarithm was 26% (32% among films), against 53% for one constant. By a split made afterwards, the 71 that are based on transition metals give 21% against 28%, with 83% of clearly different pairs in the right order, where our bar is 85%. All ten that measure over 300 µΩ cm came out at 0.4 to 0.7 of that. Only one of the 93 held nitrogen, and none was a boride or phosphide of an early transition metal.", "cautions": ["Some of these results are doubtful; see the notes after them."], "at_300_k_microohm_cm": 227.0, "at_other_broadenings_microohm_cm": {"0.05 eV": 229.0, "0.2 eV": 218.0, "0.4 eV": 201.0}, "notes_on_the_results": {"cautions": ["In this cell, the program found no broadening at which the conductivity is level at 300 K.", "The ten checked alloys that were calculated at over 200 µΩ cm came out at 0.5 to 1.4 of their measured values, and mostly too low."]}}, "density_of_states": {"method": "Our sums over the same levels, in r²SCAN without spin, by our plane-wave PAW DFT code, each broadened by exp(−x²/s²) with s = 0.15 eV, and counting both spins.", "known_error": "It wasn't checked against measurements. A measured Sommerfeld coefficient is larger than the bare one, by the electrons' coupling to vibrations and spins.", "at_the_fermi_level_per_ev_and_atom": 0.55}, "run_times": ["r²SCAN ground state and Kubo–Greenwood sums in our DFT code (100 atoms): 132 s on 16 vCPUs (AMD EPYC)."]}